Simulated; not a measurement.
{"formula": "C13H8N4S4", "space_group": "C2/c", "property": "relaxed structure and formation energy", "method": {"name": "r²SCAN+rVV10", "program": "dft", "known_error": "On molecular and organic crystals with hydrogen in our tests, none with a Hubbard U, it put 14 formation energies 0.1 eV per atom below their measured enthalpies, and made volumes 5% too small, on average. Its competing phases and elements may have used any of our builds. Put on one zero, their energies agreed within 0.13 meV per atom in nine of ten, but about one magnetic run in fifty ended in another state."}, "notes": ["The hull is built from a list of measured and predicted phases of these elements, in the same method. Most of those were relaxed by a learned potential and then loosely by DFT, which in a few left the potential's cell as it was.", "The formation energy leaves out zero-point energy, which matters with so much hydrogen.", "The cohesive energy is relative to free atoms, and not to free molecules.", "An organic compound can lie far above the hull and still keep, since its bonds change only over high barriers.", "The groups are judged by their atoms' distances, and leave out bonds to metals.", "A label such as C1 counts that element's sites, in the structure's order.", "The formation energy is relative to graphite, H₂ molecules, N₂ molecules and orthorhombic S₈.", "Our list of phases has no other structure of this formula, so none was compared.", "In a crystal of molecules, the gap in r²SCAN+rVV10 was typically 35 to 45% narrower than by G₀W₀ in our tests."], "values": {"formation_energy_eV_per_atom": 0.186, "energy_above_hull_meV_per_atom": 343, "cohesive_energy_eV_per_atom": 5.0, "band_gap_eV": 2.49, "gap_is_direct": false, "least_direct_gap_eV": 2.52, "density_g_per_cm3": 1.66, "volume_Å3_per_atom": 12.06, "magnetic_order": "none", "covalent_groups_of_non_metals_per_formula_unit": {"C13H8N4S4": 1}, "dimensions_of_bonding": 0, "is_polar": false, "nearest_neighbours_Å": {"C–H": 1.09, "C–N": 1.16, "C–C": 1.39, "C–S": 1.72}, "neighbours": {"C1": "4 C at 1.53 Å", "C2 and C3": "2 H at 1.09 Å (108 to 109° apart), 1 C at 1.53 Å and 1 S at 1.81 to 1.82 Å (C–C–S 114 to 115°)", "C4 and C7": "1 N at 1.16 Å and 1 C at 1.41 Å (N–C–C 175 to 177°)", "C5": "1 C at 1.39 Å and 2 S at 1.72 Å", "C6": "3 C (1 at 1.39 and 2 at 1.41 Å)", "H1, H2, H3 and H4": "1 C at 1.09 Å", "N1 and N2": "1 C at 1.16 Å", "S1 and S2": "2 C at 1.72 to 1.82 Å (99 to 100° apart)"}, "lowest_mixture_of_other_formulas": [{"formula": "C", "share_of_atoms": 0.421}, {"formula": "(NH4)2S5", "space_group": "P2_1/c", "share_of_atoms": 0.414, "formation_energy_eV_per_atom": -0.3, "structure_is_from": "the Materials Project"}, {"formula": "C3H6N6", "space_group": "P2_1/c", "share_of_atoms": 0.138, "formation_energy_eV_per_atom": -0.23}, {"formula": "N2", "space_group": "P4_2/mnm", "share_of_atoms": 0.028, "formation_energy_eV_per_atom": -0.047, "structure_is_from": "the Materials Project"}], "energy_above_that_mixture_meV_per_atom": 343}, "structure": {"cell": {"a": 12.501, "b": 6.911, "c": 16.263, "beta": 95.56}, "sites": [["C", "4e", 0, 0.0947, 0.25], ["C", "8f", 0.0039, 0.039, 0.8256], ["C", "8f", 0.0989, 0.227, 0.2541], ["C", "8f", 0.1082, 0.4515, 0.5711], ["C", "8f", 0.2002, 0.0674, 0.3924], ["C", "8f", 0.2138, 0.4642, 0.5481], ["C", "8f", 0.2322, 0.4767, 0.9676], ["H", "8f", 0.0457, 0.174, 0.8153], ["H", "8f", 0.0771, 0.0754, 0.6596], ["H", "8f", 0.09, 0.3511, 0.2946], ["H", "8f", 0.1121, 0.2792, 0.1927], ["N", "8f", 0.0242, 0.4441, 0.5956], ["N", "8f", 0.248, 0.071, 0.0977], ["S", "8f", 0.0707, 0.0605, 0.4203], ["S", "8f", 0.2236, 0.1081, 0.2912]], "relaxed_in": "r²SCAN+rVV10", "before_relaxation": {"source": "a measured one from the Crystallography Open Database", "space_group": "C2/c", "cell": {"a": 12.596, "b": 7.157, "c": 16.498, "beta": 95.53}, "sites": [["C", "4e", 0, 0.0837, 0.25], ["C", "8f", 0.0047, 0.0451, 0.8249], ["C", "8f", 0.0971, 0.2102, 0.2535], ["C", "8f", 0.1118, 0.4551, 0.5729], ["C", "8f", 0.1985, 0.0586, 0.3913], ["C", "8f", 0.2178, 0.4688, 0.551], ["C", "8f", 0.2357, 0.4785, 0.9689], ["H", "8f", 0.0422, 0.1585, 0.8127], ["H", "8f", 0.0675, 0.0799, 0.6658], ["H", "8f", 0.0857, 0.3156, 0.2885], ["H", "8f", 0.1039, 0.2586, 0.1993], ["N", "8f", 0.03, 0.4492, 0.5951], ["N", "8f", 0.2484, 0.065, 0.0943], ["S", "8f", 0.069, 0.0539, 0.4177], ["S", "8f", 0.2211, 0.0962, 0.2905]]}}, "measured": ["Measured at an unlisted temperature: a = 12.596 Å, b = 7.157 Å, c = 16.498 Å and β = 95.53° (Zhou et al., Acta Crystallographica C, 2001; COD 2011843). The relaxed volume is 5.5% smaller. In the measured cell, the relaxed fractional coordinates put every atom but H within 0.13 Å of its measured place, and every H within 0.28 Å. A measured place of H is often rough, above all where it was found with X-rays, which hardly see H and put it too near the atom that it is bonded to. One C atom's nearest N in the measured crystal lies at 1.12 Å, and in the relaxed one those two lie 1.16 Å apart. One C atom's nearest C in the measured crystal lies at 1.36 Å, and in the relaxed one those two lie 1.39 Å apart. Either the calculation or the measurement may be at fault, since published coordinates are often much less sure than the cell."], "notes_on_the_results": {"notes": ["DFT reaches this structure both by itself and after a learned potential has taken the relaxation's first steps. No distortion of lower symmetry was looked for, except any that an order of spins or orbitals brings, so the crystal may be unstable against one.", "Its volume ends 6% smaller than in the measured structure from which it began. The calculation leaves out thermal and zero-point expansion.", "The strongest bonds, judged by their lengths, form separate C₁₃H₈N₄S₄ groups, and the shortest contact between those is H–N at 2.57 Å. Between atoms other than H it is C–N at 3.11 Å.", "No moments survive from a start with parallel spins.", "The band gap is indirect, from a point near k = (0, 0.25, 0) to Γ. At their nearest, the two edges' k-points lie 0.23 Å⁻¹ apart. The least direct gap lies at a point near k = (0, 0.13, 0). Here k is in the reciprocal axes of the conventional cell."]}, "run_times": {"relaxation_and_ground_state": ["The learned potential PET-MAD, first guess at the structure, which DFT may not use (58 atoms): 41 s on 4 vCPUs (AMD EPYC).", "r²SCAN+rVV10 single point, 2 runs (58 atoms, 16 k-points, spin-polarised): 21 to 33 s each on 16 vCPUs (Intel Xeon).", "r²SCAN+rVV10 relaxation, 4 runs (58 atoms): from 14 s (9 k-points, 7 steps) to 47 s (16 k-points, 11 steps) on 16 vCPUs, summing to 2.2 min.", "r²SCAN+rVV10 single point with band energies, 2 runs (58 atoms, 16 k-points): 15 s (bands at 16 k-points) and 49 s (bands at 53 k-points) on 16 vCPUs (Intel Xeon).", "Together these used 69 vCPU-minutes."]}}